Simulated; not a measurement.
{"formula": "Mn4Fe8GeSi3", "space_group": "R-3m", "property": "magnetocrystalline anisotropy and orbital moments", "method": {"name": "r²SCAN with spin–orbit coupling, in the projected form, by second variation, summed by tetrahedra", "program": "dft", "known_error": "On 20 ferromagnetic metals in our tests, given their measured structures and orders, it had the measured easy direction for 16 and the anisotropy constant within a factor of two for 10, but another order can reverse its sign. r²SCAN has no unique form for spins that can tilt. On 60 random magnets with small cells, in the DFT code but with smearing, older PAW data and coarser k-meshes, the spin–orbit part in its multicollinear form, which we trust less, differed from the projected form's by a median of 21%, and had the other sign for 6. In the projected form, second variation came within 10% of self-consistent runs for 56 of the 58 of those that had both."}, "notes": ["The anisotropy is for 0 K, and includes the dipolar energy. We haven't tested the orbital moments against measurements.", "The remaining notes are on the crystal's structure and ground state.", "r²SCAN puts the magnetic metals Cr, Fe and Co too low in energy beside many of their compounds, so one that has been made can seem unstable, most of all where that element is among its competing phases.", "r²SCAN can give a metal moments that are too large, or that the real one lacks, and can choose the wrong order."], "values": {"anisotropy_constant_MJ_per_m3": 0.89, "anisotropy_energy_meV_per_magnetic_atom": 0.081, "easy_axis": "c", "direction_is_clear_of_the_k_point_error": true, "orbital_moments_μB": {"spins along c": {"Mn1": 0.016, "Mn2": 0.016, "Fe1": 0.011, "Fe2": 0.004, "Fe3": 0.009, "Fe4": 0.004}, "spins along a": {"Mn1": 0.014, "Mn2": 0.015, "Fe1": 0.019, "Fe2": 0.012, "Fe3": 0.02, "Fe4": 0.014}}}, "structure": {"cell": {"a": 3.95, "c": 38.967}, "sites": [["Mn", "6c", 0, 0, 0.1255], ["Mn", "6c", 0, 0, 0.3759], ["Fe", "6c", 0, 0, 0.0648], ["Fe", "6c", 0, 0, 0.1868], ["Fe", "6c", 0, 0, 0.3125], ["Fe", "6c", 0, 0, 0.4374], ["Ge", "3a", 0, 0, 0], ["Si", "3b", 0, 0, 0.5], ["Si", "6c", 0, 0, 0.2495]], "relaxed_in": "r²SCAN", "starting_structure": "a calculated one from the Materials Project"}, "ground_state": {"method": "r²SCAN", "program": "dft", "energy_above_hull_meV_per_atom": 111, "magnetic_order": "antiferromagnetic"}, "notes_on_the_results": {"notes": ["In the calculated order, spins are opposed in all of the Fe1–Mn1 pairs at 2.37 Å and in all of the Fe2–Mn1 pairs at 2.39 Å. An element's sites are numbered as they come in the structure. The real crystal's pattern can be another.", "Spin–orbit coupling is added to the collinear state by second variation. In r²SCAN the spin moments within atomic spheres are Mn1 ±2.74, Mn2 ±2.80, Fe1 ±1.08, Fe2 ±0.80, Fe3 ±1.12, Fe4 ±0.91 μB. The magnetic atoms are taken to be those of Mn1, Mn2, Fe1, Fe2, Fe3 and Fe4.", "The easy axis is c. Spins at right angles to it, along a, cost 0.081 meV per magnetic atom more, so K = 0.89 MJ/m³, to within about 0.01 from the k-points and how they are summed.", "In meV per magnetic atom, the energy along a less that along c is made of +0.146 from spin–orbit coupling in second variation with smearing, +0.001 from removing the smearing and −0.065 from the dipolar fields between the atoms (without a sample's shape). Half the change in each element's spin–orbit energy is Mn +0.012, Fe +0.131, Ge +0.000, Si +0.000. That splits what two elements cause together equally between them, and would add up to the first part if second order were exact.", "Orbital moments are means over a site's atoms, projected on orthogonalised (Löwdin) atomic orbitals, in second variation, and positive where parallel to the atom's spin.", "The dipolar part is summed over the spin density of the run without spin–orbit coupling. It leaves out each atom's field on itself, taking an atom to be all the points that lie nearest to it.", "In its projected form, r²SCAN sees the spin density only along the direction that is being tested, so a tilt of the spins away from that direction has no exchange field.", "The finest k-mesh has 2,048 points. The directions' energies are summed on it by tetrahedra, which have no smearing but converge more slowly with the k-mesh. The density, the spin and orbital moments and the elements' shares have a Gaussian smearing of 0.1 eV. The PAW data and the cutoff, of 561 eV, are the defaults of the DFT code."]}, "run_times": {"this_property": ["r²SCAN single point (16 atoms, 256 k-points, spin-polarised): 48 s on 4 vCPUs (Intel Xeon).", "NumPy and SciPy, dipolar sum over the spin density: 11 s on 4 vCPUs (Intel Xeon).", "r²SCAN single point with force-theorem magnetic anisotropy, continued from the converged state, 2 runs (16 atoms, 256 k-points, spin-polarised): 2.0 min and 10 min (2,048-point k-mesh for the non-self-consistent bands) on 4 vCPUs (Intel Xeon).", "Together these used 52 vCPU-minutes."]}}